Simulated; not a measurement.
{"formula": "Li3SbO4", "space_group": "P2/c", "property": "Seebeck coefficient against doping and temperature", "of": {"carriers": "holes"}, "method": {"name": "Boltzmann equation at a constant relaxation time, on r²SCAN's bands with spin–orbit coupling", "program": "The DFT code and BoltzTraP2 26.3.1", "known_error": "In our only tests with gaps over 1 eV in r²SCAN, on three oxides and TiCoSb, whose gaps reach 2.2 eV, it fell short of all 14 measured coefficients, typically by a third."}, "notes": ["BoltzTraP2 interpolated the bands from 327 k-points that symmetry leaves distinct, and misses further points near the edges by about 1 meV.", "Each mass is that of one parabolic band with as many holes and the same conductivity or Seebeck coefficient.", "The values without an axis are for grains of all orientations side by side. In so low a symmetry the axes are the conductivity's principal ones, which are found anew at each doping and temperature.", "While one sign of carrier conducts, the coefficient depends on how the relaxation time changes with energy, and not on its length. The second set of values has scattering in proportion to the density of states, which in doped crystals missed measurements by more, nearly always falling short, and sometimes had the wrong sign.", "Doping only moves the Fermi level in the static crystal's bands, which is crude at 10²¹ per cm³. Phonon drag and polarons are left out, and whether the crystal can be so doped or so heated isn't calculated.", "The remaining notes are on the crystal's structure and ground state.", "The gap in r²SCAN is typically 20 to 30% too narrow, by our tests."], "caution": "Some of these results are doubtful; see the notes after them.", "values": {"net_doping_per_cm3": [1e+18, 1e+19, 1e+20, 1e+21], "seebeck_coefficient_microvolt_per_K": {"300 K": [758, 560, 363, 177], "600 K": [836, 638, 440, 244], "900 K": [876, 678, 480, 283]}, "seebeck_coefficient_with_scattering_by_density_of_states_microvolt_per_K": {"300 K": [693, 495, 300, 126], "600 K": [786, 588, 390, 197], "900 K": [835, 637, 439, 243]}, "seebeck_coefficient_by_axis_microvolt_per_K": {"best conducting": {"300 K": [753, 555, 357, 168], "600 K": [821, 623, 424, 228], "900 K": [858, 660, 461, 263]}, "second": {"300 K": [767, 569, 373, 197], "600 K": [857, 659, 461, 265], "900 K": [894, 696, 497, 300]}, "third": {"300 K": [772, 574, 377, 193], "600 K": [864, 666, 468, 273], "900 K": [910, 712, 514, 317]}}, "conductivity_over_relaxation_time_1e18_per_ohm_m_s": {"300 K": [0.01, 0.099, 0.99, 9.1], "600 K": [0.0073, 0.073, 0.73, 6.9], "900 K": [0.0056, 0.056, 0.56, 5.4]}, "conductivity_over_relaxation_time_by_axis_1e18_per_ohm_m_s": {"best conducting": {"300 K": [0.02, 0.2, 2.0, 18], "600 K": [0.014, 0.14, 1.3, 13], "900 K": [0.0096, 0.096, 0.95, 9.0]}, "second": {"300 K": [0.0057, 0.056, 0.56, 5.2], "600 K": [0.0048, 0.048, 0.48, 4.7], "900 K": [0.004, 0.04, 0.4, 3.9]}, "third": {"300 K": [0.0042, 0.041, 0.41, 4.0], "600 K": [0.0036, 0.036, 0.36, 3.5], "900 K": [0.0032, 0.032, 0.32, 3.1]}}, "fermi_level_below_the_valence_band_top_eV": {"300 K": [-0.17, -0.11, -0.04, 0.03], "600 K": [-0.39, -0.27, -0.15, -0.03], "900 K": [-0.64, -0.46, -0.28, -0.1]}, "conductivity_mass_in_electron_masses": {"300 K": [2.8, 2.8, 2.9, 3.1], "600 K": [3.8, 3.9, 3.9, 4.1], "900 K": [5.0, 5.0, 5.1, 5.3]}, "seebeck_mass_in_electron_masses": {"300 K": [7.8, 7.8, 7.8, 7.9], "600 K": [7.1, 7.1, 7.1, 6.9], "900 K": [6.5, 6.5, 6.5, 6.4]}, "highest_power_factor_over_relaxation_time_1e10_W_per_m_K2_s": {"300 K": 29, "600 K": 41, "900 K": 43}, "doping_at_that_power_factor_per_cm3": {"300 K": 1e+21, "600 K": 1e+21, "900 K": 1e+21}, "seebeck_coefficient_at_that_power_factor_microvolt_per_K": {"300 K": 177, "600 K": 244, "900 K": 283}, "gap_of_these_bands_eV": 4.1}, "structure": {"cell": {"a": 5.113, "b": 6.079, "c": 5.113, "beta": 108.54}, "sites": [["Li", "2e", 0, 0.0709, 0.25], ["Li", "2e", 0, 0.6469, 0.25], ["Li", "2f", 0.5, 0.8891, 0.25], ["Sb", "2f", 0.5, 0.3555, 0.25], ["O", "4g", 0.255, 0.1386, 0.0227], ["O", "4g", 0.2762, 0.3977, 0.5061]], "relaxed_in": "r²SCAN", "starting_structure": "a measured one from the Crystallography Open Database"}, "ground_state": {"method": "r²SCAN", "program": "dft", "energy_above_hull_meV_per_atom": 0, "magnetic_order": "none"}, "notes_on_the_results": {"notes": ["The bands have a gap of 4.10 eV, against a gap of 4.10 eV without spin–orbit coupling.", "Within 0.3 eV of their top, the valence bands have maxima at the zone-boundary point k = (0, 0.5, 0) (one valley), at the zone-boundary point k = (0.5, 0, −0.5) (one valley, 0.07 eV lower), at a point near k = (0.3, 0.5, −0.25) (2 valleys, 0.12 eV lower) and at Γ (one valley, 0.21 eV lower). Here k is in the reciprocal axes of the conventional cell. Valleys with a barrier of under 15 meV between them count as one.", "The highest power factor is sought among the dopings of 10¹⁷ to 10²¹ per cm³ that give the coefficient the carriers' own sign, and leave the Fermi level within 0.5 eV of the gap. At 300, 600 and 900 K it is still rising at one of those limits."]}, "run_times": {"this_property": ["r²SCAN+SOC single point with band energies, 3 runs (16 atoms, 60 k-points): from 7 s (bands at 5 k-points) to 35 s (bands at 275 k-points) on 16 vCPUs (AMD EPYC), summing to 55 s.", "BoltzTraP2, band interpolation and Boltzmann transport (16 atoms, 13 bands, 327 irreducible k-points): 9 s on 4 vCPUs (AMD EPYC).", "BoltzTraP2, band interpolation and search for valleys (16 atoms, 13 bands, 327 irreducible k-points): 5 s on 4 vCPUs (AMD EPYC).", "Together these used 16 vCPU-minutes."]}}